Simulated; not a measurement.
{"formula": "MnSeAt", "space_group": "Pmmn", "property": "relaxed structure and formation energy", "method": {"name": "r²SCAN+rVV10", "program": "our DFT code", "known_error": "On layered crystals in our tests, it missed measured formation enthalpies by 0.08 eV per atom and volumes by 1.9% on average."}, "notes": ["DFT took every step of the relaxation. No distortion of lower symmetry was looked for, except any that an order of spins or orbitals brings, so the crystal may be unstable against one.", "The values with spin–orbit coupling rest on a further run, with no atom moved and the spins started along c. All the others leave it out. In our tests on six compounds, our DFT code and VASP differed by 0.01 eV per atom on average in the coupling's effect on the formation energy.", "The hull is built from a list of measured and predicted phases of these elements, in the same method. Most of those were relaxed by a learned potential and then loosely by DFT, which in a few left the potential's cell as it was.", "The states at the Fermi level are averaged over about 0.1 eV.", "Our list of phases has no other structure of this formula, so none was compared.", "Nearly all the compounds of At from which the hull is built are copies of like elements' compounds, so a missing competing phase is likelier than usual.", "Spin–orbit coupling, left out unless a result names it, is strong in At. In our r²SCAN tests it raised four astatides' formation energies by 0.2 eV per At atom, lowered KAtF₄'s by as much, and narrowed the astatides' gaps by up to 0.9 eV.", "Astatine has no stable isotope, so this crystal is radioactive.", "r²SCAN+rVV10 can give a metal moments that are too large, or that the real one lacks, and can choose the wrong order.", "r²SCAN's large moments on Mn made several metals' volumes over 5% too large in our tests."], "values": {"formation_energy_eV_per_atom": -0.585, "energy_above_hull_meV_per_atom": 46, "band_gap_eV": 0.0, "states_at_fermi_level_per_eV_per_atom": 0.57, "unenhanced_sommerfeld_coefficient_mJ_per_K2_per_mol_of_atoms": 1.34, "density_g_per_cm3": 6.54, "volume_Å3_per_atom": 29.1, "magnetic_order": "ferromagnetic", "kind_of_order_is_decided_in_this_method": true, "net_moment_μB_per_formula_unit": 4.0, "formation_energy_with_spin_orbit_eV_per_atom": -0.561, "band_gap_with_spin_orbit_eV": 0.0, "states_at_fermi_level_with_spin_orbit_per_eV_per_atom": 0.58, "dimensions_of_bonding": 2, "is_polar": false, "nearest_neighbours_Å": {"Mn–Se": 2.56, "Mn–At": 2.85}, "neighbours": {"Mn": "4 Se (2 at 2.56 and 2 at 2.59 Å) and 2 At at 2.85 Å [MnSe₄At₂ octahedron, angles 85 to 98°]", "Se": "4 Mn (2 at 2.56 and 2 at 2.59 Å)", "At": "2 Mn at 2.85 Å (85° apart)"}, "shortest_distances_of_other_pairs_Å": {"Mn–Mn": 3.79}, "lowest_mixture_of_other_formulas": [{"formula": "MnAt2", "space_group": "P-3m1", "share_of_atoms": 0.5, "formation_energy_eV_per_atom": -0.576, "structure_is_by_analogy": true}, {"formula": "MnSe2", "space_group": "P-3m1", "share_of_atoms": 0.5, "formation_energy_eV_per_atom": -0.685, "structure_is_by_analogy": true}], "energy_above_that_mixture_meV_per_atom": 46}, "structure": {"origin_choice": 2, "cell": {"a": 3.857, "b": 5.151, "c": 8.79}, "sites": [["Mn", "2a", 0.25, 0.25, 0.114], ["Se", "2b", 0.25, 0.75, 0.0782], ["At", "2b", 0.25, 0.75, 0.6469]], "relaxed_in": "r²SCAN+rVV10", "before_relaxation": {"source": "a guess, made by putting other elements into a structure that a learned potential had relaxed, and scaling its cell", "space_group": "Pmmn", "origin_choice": 2, "cell": {"a": 3.848, "b": 5.102, "c": 9.657}, "sites": [["Mn", "2a", 0.25, 0.25, 0.1138], ["Se", "2b", 0.25, 0.75, 0.0631], ["At", "2b", 0.25, 0.75, 0.6806]]}}, "notes_on_the_results": {"notes": ["Through its 4 Se, Mn shares edges with 4 Mn, and corners with 4 Mn (Mn–Se–Mn 98 to 166°). That count leaves out At.", "The strongest bonds, judged by their lengths, form layers, and the shortest contact between those is At–At at 4.13 Å.", "The formation energy is relative to antiferromagnetic δ-Mn (lower in r²SCAN+rVV10 than its usual form), trigonal Se and solid At₂ (a calculated form, as the solid has never been made).", "The MnSe₂ in the mixture lies 50 meV per atom below a measured form, which is in space group Pa-3 (COD 1010097)."]}, "run_times": {"relaxation_and_ground_state": ["Our DFT code, r²SCAN+rVV10 single point, 10 runs (6 atoms, spin-polarised): from 35 s (48 k-points) to 2.0 min (240 k-points, light settings) on 4 vCPUs (Intel Xeon), summing to 14 min.", "Our DFT code, r²SCAN+rVV10 single point, 9 runs (spin-polarised, light settings): from 11 s (12 atoms, 120 k-points) to 42 s (12 atoms, 140 k-points) on 16 vCPUs, summing to 3.4 min.", "Our DFT code, r²SCAN+rVV10 relaxation, unconverged, 3 runs (spin-polarised, 30 steps): from 4.5 min (12 atoms, 120 k-points) to 13 min (12 atoms, 128 k-points) on 16 vCPUs, summing to 28 min.", "Our DFT code, r²SCAN+rVV10 relaxation, 5 runs (spin-polarised): from 15 s (6 atoms, 210 k-points, 2 steps) to 2.0 min (12 atoms, 252 k-points, 3 steps) on 16 vCPUs, summing to 6.4 min.", "Our DFT code, r²SCAN+rVV10 single point with band energies, 2 runs (6 atoms, 504 k-points, spin-polarised): 16 s (bands at 18 k-points) and 23 s (bands at 219 k-points) on 16 vCPUs (AMD EPYC).", "Our DFT code, r²SCAN+rVV10 single point with density of states (6 atoms, 96 k-points, 768-point k-mesh for the density of states, spin-polarised): 14 s on 16 vCPUs (AMD EPYC).", "Our DFT code, r²SCAN+rVV10+SOC single point with density of states (6 atoms, 96 k-points, 768-point k-mesh for the density of states): 2.7 min on 16 vCPUs (Intel Xeon).", "Together these used 12 vCPU-hours."]}}